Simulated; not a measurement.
{"formula": "FeSn2F11", "space_group": "Ibam", "property": "Mössbauer parameters", "of": {"nucleus": "119Sn"}, "method": {"name": "r²SCAN", "program": "dft", "known_error": "In our tests its isomer shifts missed 27 measured ones by 0.12 mm/s on average, and its splittings were typically a quarter off, and too large for tin(II)."}, "notes": ["Those differ slightly, which adds to the error of any difference between the runs, and can by itself fail a check.", "The parameters are for atoms at rest. Velocities are for the γ ray of 23.87 keV. They are calculated without the U, on the structure and in the magnetic order that r²SCAN+U gave. The splitting has the sign of eQVzz, for the excited level's tabulated quadrupole moment Q of −132 mb (Stone, IAEA, INDC(NDS)-0833, 2021).", "The hyperfine field rests on the calculated magnetic order, leaves out its orbital and dipolar parts, and isn't given as a value. At Sb in Pd₂MnSb it was 15% too large (Phys. Rev. C 13, OSTI 7362589).", "The isomer shift is against CaSnO₃ or SnO₂, from the density at the nucleus by a straight line that is fitted to the measured shifts of 27 sites. How well it ranks similar crystals hasn't been tested.", "Spin–orbit coupling is left out, which can move the gradients at and beside Sn. In our tests it moved some heavy elements' by next to nothing, and Bi's in Bi₂Se₃ by over half.", "The gradients are those of the magnetic state, whose order, uneven filling of the orbitals or slight distortion can give a site a gradient or an asymmetry that the structure's symmetry forbids.", "The remaining notes are on the crystal's structure and ground state.", "In our tests on five chlorides and bromides, the gap in r²SCAN with a U was up to 1.5 eV too narrow. We have tested no fluoride, whose gap may be several eV too narrow.", "r²SCAN+U can choose the wrong magnetic order, or give one to a crystal that really has none."], "structure": {"cell": {"a": 7.634, "b": 9.463, "c": 10.013}, "sites": [["Fe", "4a", 0, 0, 0.25], ["Sn", "8j", 0.1278, 0.3105, 0], ["F", "4d", 0.5, 0, 0], ["F", "8j", 0.136, 0.7133, 0], ["F", "16k", 0.0819, 0.143, 0.1303], ["F", "16k", 0.2366, 0.4026, 0.1539]], "relaxed_in": "r²SCAN+U (U = 2.5 eV on Fe)", "starting_structure": "a calculated one from the Alexandria database"}, "values": {"sites": {"Sn": {"isomer_shift_mm_per_s": -0.44, "quadrupole_splitting_mm_per_s": -0.36, "Vzz_1e21_V_per_m2": 4.3, "asymmetry": 0.11, "Vzz_axis": "towards a neighbouring F", "contact_hyperfine_field_T": null}}}, "ground_state": {"method": "r²SCAN+U", "program": "dft", "energy_above_hull_meV_per_atom": 99, "magnetic_order": "antiferromagnetic"}, "notes_on_the_results": {"notes": ["At Sn the calculation gives a contact hyperfine field of zero.", "By Löwdin's projections, Sn's valence shell holds 0.69 s and 1.19 p electrons, of which the p orbital along the axis of Vzz holds 0.40 electrons, and the two across it 0.40 each on average. These counts move charge from anions to cations, so they compare only between sites with like neighbours, and to about 0.03 electron. In our tests an imbalance of under 0.2 electron followed the gradient poorly. In a few test crystals an s electron was worth about +3.6 mm/s of shift, and a p electron −0.4."]}, "run_times": {"this_property": ["r²SCAN single point (28 atoms, 3×3×3 k-mesh, spin-polarised): 42 s on 4 vCPUs (AMD EPYC).", "r²SCAN single point (28 atoms, 108 k-points, spin-polarised): 29 s on 16 vCPUs (AMD EPYC).", "r²SCAN single point with electric field gradients (28 atoms, 108 k-points, spin-polarised): 49 s on 16 vCPUs (AMD EPYC).", "r²SCAN single point (28 atoms, 108 k-points, spin-polarised): 65 s on 16 vCPUs (AMD EPYC).", "Together these used 41 vCPU-minutes."]}}